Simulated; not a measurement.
{"formula": "Sr2SnBiAs", "space_group": "P2_1/m", "property": "Mössbauer parameters", "of": {"nucleus": "119Sn"}, "method": {"name": "r²SCAN+rVV10", "program": "dft", "known_error": "In our tests its isomer shifts missed 27 measured ones by 0.12 mm/s on average, and its splittings were typically a quarter off, and too large for tin(II)."}, "notes": ["The parameters are for atoms at rest. Velocities are for the γ ray of 23.87 keV. The splitting has the sign of eQVzz, for the excited level's tabulated quadrupole moment Q of −132 mb (Stone, IAEA, INDC(NDS)-0833, 2021).", "The isomer shift is against CaSnO₃ or SnO₂, from the density at the nucleus by a straight line that is fitted to the measured shifts of 27 sites. How well it ranks similar crystals hasn't been tested.", "Spin–orbit coupling is left out, which can move the gradients at and beside Sn and Bi. In our tests it moved some heavy elements' by next to nothing, and Bi's in Bi₂Se₃ by over half.", "The remaining notes are on the crystal's structure and ground state.", "The ground state's two gaps alone don't show whether spin–orbit coupling has inverted the bands.", "Without spin–orbit coupling, the gap in r²SCAN+rVV10 of a compound of Pb, Bi or Po can be far wider than the real one, as it is in PbTe and Bi₂Te₃.", "With spin–orbit coupling a gap in r²SCAN+rVV10 is usually too narrow, unless the bands are inverted, so it needn't be nearer the real one than the gap without."], "values": {"sites": {"Sn": {"isomer_shift_mm_per_s": 2.21, "quadrupole_splitting_mm_per_s": 0.99, "Vzz_1e21_V_per_m2": -11.9, "asymmetry": 0.23, "Vzz_axis": "at 75° to its shortest bond (to As)"}}}, "structure": {"cell": {"a": 7.134, "b": 4.549, "c": 11.144, "beta": 105.68}, "sites": [["Sr", "2e", 0.1338, 0.25, 0.3718], ["Sr", "2e", 0.7739, 0.25, 0.0164], ["Sn", "2e", 0.3473, 0.25, 0.7788], ["Bi", "2e", 0.6383, 0.25, 0.3909], ["As", "2e", 0.9908, 0.25, 0.8195]], "relaxed_in": "r²SCAN+rVV10", "starting_structure": "a calculated one from the Alexandria database"}, "ground_state": {"method": "r²SCAN+rVV10", "program": "dft", "energy_above_hull_meV_per_atom": 54, "magnetic_order": "none"}, "notes_on_the_results": {"notes": ["By Löwdin's projections, Sn's valence shell holds 1.44 s and 2.55 p electrons, of which the p orbital along the axis of Vzz holds 1.01 electrons, and the two across it 0.77 each on average. These counts move charge from anions to cations, so they compare only between sites with like neighbours, and to about 0.03 electron. In our tests such counts followed large changes of a gradient, but not always those of about 10%. In a few test crystals an s electron was worth about +3.6 mm/s of shift, and a p electron −0.4."]}, "run_times": {"this_property": ["r²SCAN+rVV10 single point with electric field gradients (10 atoms, 120 k-points): 11 s on 16 vCPUs (AMD EPYC).", "r²SCAN+rVV10 single point (10 atoms, 120 k-points): 10 s on 16 vCPUs (AMD EPYC).", "Together these used 5.6 vCPU-minutes."]}}